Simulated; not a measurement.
{"title": "A matched pair for the selective deposition of HfO₂: HfCp(NMe₂)₃, with Si(nPr)(OMe)₃ as the inhibitor, on W(110) and on SiO₂", "precursor": "HfCp(NMe₂)₃ [(cyclopentadienyl)tris(dimethylamido)hafnium]", "inhibitor": "Si(nPr)(OMe)₃ [trimethoxy(propyl)silane]", "co-reactant": "H₂O [water]", "series": ["Selective deposition: each precursor, after Si(nPr)(OMe)₃ [trimethoxy(propyl)silane], on two surfaces. The first is bare W(110), and the second is amorphous SiO₂ with 4.1 OH per nm²", "Selective deposition: HfCp(NMe₂)₃ [(cyclopentadienyl)tris(dimethylamido)hafnium], after each inhibitor, on two surfaces. The first is bare W(110), and the second is amorphous SiO₂ with 4.1 OH per nm²"], "method": "Plane-wave PAW DFT, on periodic slabs. Learned potentials quenched any glass and proposed the poses and paths, and r²SCAN+rVV10 refined the lowest, so it gives the structures, bond lengths and charges. The other functionals' energies are single points on those structures, with hybrids only where the slab has a gap. A lower pose or path may exist, and only a few sorts of first reaction were searched. On a layer those were up to three sorts at what is left of the surface, and one attack on the inhibitor.", "known_errors": "Such calculations failed our test of whether they predict a measured selectivity. A kinetic rule, which we fixed beforehand, turned their energies into a call of growth on one surface, on the other, or with no selectivity. It was right for 22 of 50 published cases (44%), where always saying “no selectivity” is right for 25. Of the 25 selective cases it got 6 and had 3 backwards, and it called 9 of the other 25 selective. Where all the functionals agreed it was right for 19 of 38. On 24 further cases it got 11, as does that same guess. This tests the slabs, the energies and that rule together, and says nothing of any one energy's accuracy. The simpler comparisons of rates that are given here weren't tested themselves, and neither they nor the methods' agreement should be read as a forecast of whether or where a film grows. Each surface is one small, ideal patch, which is taken to stay as it is. A rate is that of the most reactive site that was found, however scarce, so a face with few such sites can seem as reactive as one with many. Steps, grain boundaries, dirt, later reactions, the precursor's decomposition in the gas and the growth of nuclei are left out, so a ratio of first steps' rates isn't a film's selectivity. This method's transition states missed our check against measurements: r²SCAN+rVV10 put 18 of 19, mostly of small molecules on silicon and metals, lower against the gas than experiments do, and was off by 0.38 eV on average (76% of their mean size, or 3.7 decades in a rate at 250 °C), and rev-vdW-DF2 by 0.30 eV (59%). A second check judged r²SCAN+rVV10's mean errors by pass marks that we fixed beforehand. Its measurements are mostly of small molecules, and its desorptions mostly of weakly bound ones, near 200 K. The 55 free-energy barriers to desorption from metals were 22% off, mostly too high, which passes, but is no better than guessing one value for all (rev-vdW-DF2 was 30% off, mostly too low, and misses). Without Au and Ag r²SCAN+rVV10's error is 32%, which would miss. The 31 on bare oxides and graphite were 18% off, which passes (rev-vdW-DF2 was 29% off, and misses). The 20 prefactors of desorption were 1.5 decades off, mostly too high, which only just passes, but is no better than guessing one value for all. The 16 free-energy barriers to a first reaction on metals were 26% off, mostly too low, which misses (rev-vdW-DF2 was 26% off, mostly too low, and misses). The 14 free-energy barriers to a layer's decomposition on metals were 51% off, mostly too high, which misses, and is no better than guessing one value for all (rev-vdW-DF2 was 50% off, and misses). The worst was four times too high, in a perfect layer that left its fragments no free site, and 3 more layers gave no value. The 10 chances that a precursor reacts at a collision were 4.2 decades off, too high in 8, which misses, and is no better than guessing one value for all (rev-vdW-DF2 was 4.0 decades off, too high in 8, and misses). About half of those references are our estimates from the dose that saturates a face, whereas the calculation is for its best site. The 12 chances that H₂ or CH₄ reacts at a collision with a metal were 1.6 decades off, too high in 12, which passes (rev-vdW-DF2 was 1.0 decades off, too high in 10, and passes). The 43 full layers' densities were 27% off, which misses. On metals the outcome was right for 42 of 43 molecules that react on heating, and 18 of 27 that leave whole, which misses. Another 5 of its slowest cases hadn't ended. No rate was checked for a precursor of Mo, Ru or Hf, on a native oxide, or for any precursor on a layer. The SiO₂ slab isn't in its lowest form. The values here count from the slab as it was prepared, unless they say otherwise.", "definitions": "Energies are electronic ones, in eV, with no zero-point term. A binding energy, a top and a reaction energy count from the surface and the molecule apart, and are negative where they lie lower. A reaction's top is its highest saddle, or what stands in for one, and its products may lie higher still. Its barrier is that top above the whole molecule's bound state, as it's given. No barrier was searched between that state and the gas or a path's start, so the desorption barrier is taken as the binding's size. A reaction's values are those of the site where its path was followed, and its product may lie lower at another. A table of the fastest reaction's rates takes each method's own fastest at each temperature. But on a layer each reaction's way in from the gas was followed too, and gives the top where it's the harder step. A layer's loss counts from the intact layer, with any co-reactant apart. It's that of one of the better-held molecules, so a weaker one may go sooner, and the last ones later. A method that has no value for it is given r²SCAN+rVV10's in the fates. Those and the uptakes are a freshly dosed layer's, before any co-reactant. A star marks what is bound to the surface, and ·H a molecule or ligand that has taken up a hydrogen.", "rates": {"about": "Rates are by transition-state theory, from each named method's energies on r²SCAN+rVV10's structures, with a value for each temperature. The spread is the range of the methods' logarithms. rev-vdW-DF2 and optB88-vdW are close kin, so their agreement shows little. Gases are ideal, with their translation, rigid rotation, symmetry number and spin. Calculated vibrations are r²SCAN+rVV10's harmonic ones, of the whole molecule and of the surface's light atoms that it engages. A small imaginary one counts as real, and any under 50 cm⁻¹ is raised to that. Estimated vibrations come from a rule of ours, which turns a gas's rigid motions into soft vibrations and is fitted to calculated ones, so their prefactors are only typical ones. On 919 calculated states, most of them outside that fit, it misses the free energy's thermal part by 12% on average (about 13-fold in a rate at 280 °C), and by far more with bulky ligands, so it's shifted to match a like calculated state where there is one. For a bulky precursor that is bonded or reacting on an insulator's layer, that shift instead comes from fits of ours to how tightly its structure is held, made on about 4,000 calculated states. With each face left out in turn, they miss those states' thermal part by 5% on average (about threefold in a rate at 250 °C). They're less sure in the most crowded states, and at a top that is no saddle. On a conductor's layer the same fits are used, and are less sure, since they were made on insulators. They're corrected there by half of their mean miss on the clean face, for that precursor or else for others. Every site is taken to cover 0.2 nm², to match the calculated one, to ignore its neighbours and to trap each molecule that strikes it while it's empty. Desorption follows from that by detailed balance. “At once” marks a constant over kT/h, about 10¹³ s⁻¹, where this theory fails and no spread is given. A reaction's rate is how fast an unreacted site is converted for good, if that were its only reaction. A product can fall back until its by-product leaves, or until a further step uses it up, which is assumed to take a second. Only the time that a site spends unreacted is counted, so a rate can exceed that step's. A layer's group that leaves as a molecule counts as lost only once it's in the gas. An H atom that splits off an arriving molecule on a metal is assumed not to return. The rate includes the wait for a molecule, so it can't exceed the collisions, and methods that all reach that limit may still differ on the barrier. Tunnelling, other conformers and a weakly bound molecule's free gliding are left out, so the spread isn't the whole error. These are single steps on an ideal face, and not rates of growth.", "celsius": [150, 250, 350], "pressures_Pa": {"precursor": 10, "inhibitor": 100, "co-reactant": 100}}, "surfaces": {"W(110)": {"is": "bare W(110)", "work_function_eV": {"r²SCAN+rVV10": 4.99}}, "SiO₂": {"is": "amorphous SiO₂ with 4.1 OH per nm²", "note": "This is one patch of 1.5 nm² of one glass, whose sites differ from each other and from other patches'. It has strained small rings, and hollows about 5 Å deep.", "slab's_band_edges_from_the_vacuum_eV": {"r²SCAN+rVV10": {"highest_filled": -8.15, "lowest_empty": -1.93}, "HSE06-D3(BJ)": {"highest_filled": -9.09, "lowest_empty": -1.75}}}}, "precursor_on_the_clean_surfaces": {"W(110)": {"cell": "1.13 nm², 64 atoms before the gas, 3×3 k-points and 510 eV", "doubts": ["Some of these results are doubtful; see the notes after them."], "whole_molecule": {"held_by": "3 bonds between its Hf and the face's W, 7 bonds between its C and the face's W and 2 bonds between its N and the face's W", "shortest_distances_Å": {"its Hf to the face's W": 2.91, "its C to the face's W": 2.22, "its N to the face's W": 2.3}, "its_most_stretched_bond": "Hf–C, by 90%", "bader_charge_of_the_bound_molecule_e": -1.34, "binding_energy_eV": {"r²SCAN+rVV10": -4.46, "rev-vdW-DF2": -3.85, "optB88-vdW": -3.6, "spread": "0.86 eV (19%)"}, "vibrations": "calculated", "desorption": {"log10_prefactor_per_second_at_250_C": 22.3, "log10_rate_constant_per_second": {"r²SCAN+rVV10": [-31.5, -21.2, -14.2], "rev-vdW-DF2": [-24.2, -15.3, -9.3], "optB88-vdW": [-21.2, -12.9, -7.2], "spread": [10.3, 8.3, 7.0]}}}, "fastest_reaction_by_r²SCAN+rVV10_at_250_C": {"equation": "HfCp(NMe₂)₃ → C₁₁H₂₂HfN₃* + H*, by C–H scission", "doubts": ["Its top is the highest structure on the lowest way through all that DFT's search calculated, and may be no true saddle.", "Some of these results are doubtful; see the notes after them."], "sort": "scission of one of its C–H bonds", "lengths_at_its_top_Å": {"C–H, parting": 1.48}, "bader_charge_of_the_gas's_atoms_at_its_end_e": -2.16, "vibrations": "calculated", "log10_prefactor_per_second_at_250_C": 12.9, "notes_on_the_results": {"doubts": ["An approximate top stands in for its transition state, so its rate is rough.", "On its path the molecule comes near its periodic image, so the values include that contact."]}}, "other_reactions": [{"equation": "HfCp(NMe₂)₃ → Hf(C₅H₅)(NMe₂)₂* + NMe₂*", "doubts": ["Some of these results are doubtful; see the notes after them."], "notes_on_the_results": {"doubts": ["On its path the molecule comes near its periodic image, so the values include that contact.", "Its reaction energy is that of a lower form of the product, to which no way was calculated."]}}, {"equation": "HfCp(NMe₂)₃ → Hf(NMe₂)₃* + C₅H₅*", "no_result": "DFT followed it, but its top, its product or its rate was unsound, so its values are left out. As calculated it wasn't clearly faster than those that are given, though it might be."}], "notes_on_the_results": {"doubts": ["The bound molecule comes within 2.2 Å of its periodic image, so its energy includes that contact.", "The bound molecule has a bond far longer than in the gas (Hf–C, by 90%), so it's only loosely called whole. Its binding, and the barriers that count from it, are those of a molecule that has already opened or partly come apart."]}}, "SiO₂": {"doubts": ["Some of these results are doubtful; see the notes after them."], "whole_molecule": {"held_by": "1 hydrogen bond between its N and the face's H", "shortest_distances_Å": {"its N to the face's H": 1.6}, "its_most_stretched_bond": "Hf–N, by 5%", "bader_charge_of_the_bound_molecule_e": 0.15, "binding_energy_eV": {"r²SCAN+rVV10": -1.3, "rev-vdW-DF2": -1.15, "optB88-vdW": -1.51, "HSE06-D3(BJ)": -1.37, "ωB97M-V": -1.32, "spread": "0.36 eV (28%)"}, "vibrations": "calculated", "desorption": {"log10_prefactor_per_second_at_250_C": 20.6, "log10_rate_constant_per_second": {"r²SCAN+rVV10": [6.2, 9.0, 10.9], "rev-vdW-DF2": [8.0, 10.4, 12.0], "optB88-vdW": [3.7, 6.9, 9.1], "HSE06-D3(BJ)": [5.4, 8.3, 10.3], "ωB97M-V": [6.0, 8.8, 10.7], "spread": [4.3, 3.5, 2.9]}}}, "fastest_reaction_by_r²SCAN+rVV10_at_250_C": {"equation": "O–H* + HfCp(NMe₂)₃ → O–Hf(C₅H₅)(NMe₂)₂* + HNMe₂", "sort": "exchange of its NMe₂ with the face's O–H", "lengths_at_its_top_Å": {"O–H, parting": 1.85, "H–N, forming": 1.02, "Hf–O, forming": 2.92}, "reaction_energy_with_the_by_product_in_the_gas_eV": {"r²SCAN+rVV10": -1.74, "rev-vdW-DF2": -1.66, "optB88-vdW": -1.95, "HSE06-D3(BJ)": -1.9, "ωB97M-V": -1.85, "spread": "0.29 eV (17%)"}, "desorption_barrier_of_the_by_product_eV": {"r²SCAN+rVV10": 0.58, "rev-vdW-DF2": 0.46, "optB88-vdW": 0.57, "HSE06-D3(BJ)": 0.44, "ωB97M-V": 0.62, "spread": "0.18 eV (31%)"}, "vibrations": "calculated"}, "other_reactions": [{"equation": "O–H* + HfCp(NMe₂)₃ → O–Hf(NMe₂)₃* + CpH", "doubts": ["Some of these results are doubtful; see the notes after them."], "r²SCAN+rVV10": {"reaction_energy_with_the_by_product_in_the_gas_eV": -0.67}, "notes_on_the_results": {"doubts": ["Another proposed path, which might be lower, came to nothing in DFT."]}}], "notes_on_the_results": {"doubts": ["One of its paths starts from a minimum at about -1.8 eV in r²SCAN+rVV10, which lies below the bound molecule but wasn't counted as whole. A molecule that settles there is held more firmly, and may face higher barriers, than is given."]}}}, "inhibitor_on_the_clean_surfaces": {"W(110)": {"cell": "1.13 nm², 64 atoms before the gas, 3×3 k-points and 540 eV", "doubts": ["Some of these results are doubtful; see the notes after them."], "whole_molecule": {"held_by": "2 bonds between its Si and the face's W and 4 bonds between its O and the face's W", "shortest_distances_Å": {"its Si to the face's W": 2.61, "its O to the face's W": 2.15}, "its_most_stretched_bond": "Si–O, by 26%", "bader_charge_of_the_bound_molecule_e": -0.95, "binding_energy_eV": {"r²SCAN+rVV10": -2.41, "rev-vdW-DF2": -2.03, "optB88-vdW": -2.0, "spread": "0.41 eV (17%)"}, "vibrations": "calculated", "desorption": {"log10_prefactor_per_second_at_250_C": 21.8, "log10_rate_constant_per_second": {"r²SCAN+rVV10": [-6.4, -1.0, 2.6], "rev-vdW-DF2": [-1.8, 2.7, 5.8], "optB88-vdW": [-1.5, 3.0, 6.0], "spread": [4.9, 4.0, 3.4]}}}, "fastest_reaction_by_r²SCAN+rVV10_at_250_C": {"equation": "Si(nPr)(OMe)₃ → C₆H₁₅O₃Si* + H*, by C–H scission", "doubts": ["Some of these results are doubtful; see the notes after them."], "sort": "scission of one of its C–H bonds", "lengths_at_its_top_Å": {"C–H, parting": 1.46}, "bader_charge_of_the_gas's_atoms_at_its_end_e": -1.93, "reaction_energy_eV": {"r²SCAN+rVV10": -3.48, "rev-vdW-DF2": -2.91, "optB88-vdW": -2.77, "spread": "0.71 eV (20%)"}, "vibrations": "calculated and estimated", "log10_prefactor_per_second_at_250_C": 13.6, "notes_on_the_results": {"doubts": ["In its product's settled form a further bond (Si–O) is 53% longer than in the gas, and so has all but parted.", "Its reaction energy is that of a lower form of the product, to which no way was calculated."]}}, "other_reactions": [{"equation": "Si(nPr)(OMe)₃ → Si(nPr)(OMe)₂* + OMe*", "doubts": ["Some of these results are doubtful; see the notes after them."], "r²SCAN+rVV10": {"reaction_energy_eV": -3.14}, "notes_on_the_results": {"doubts": ["Its reaction energy is that of a lower form of the product, to which no way was calculated."]}}], "notes_on_the_results": {"doubts": ["The bound molecule has a bond far longer than in the gas (Si–O, by 26%), so it's only loosely called whole."]}}, "SiO₂": {"whole_molecule": {"held_by": "2 hydrogen bonds between its O and the face's H", "shortest_distances_Å": {"its O to the face's H": 1.68}, "bader_charge_of_the_bound_molecule_e": 0.07, "binding_energy_eV": {"r²SCAN+rVV10": -1.42, "rev-vdW-DF2": -1.36, "optB88-vdW": -1.7, "HSE06-D3(BJ)": -1.54, "ωB97M-V": -1.47, "spread": "0.34 eV (24%)"}, "vibrations": "calculated", "desorption": {"log10_prefactor_per_second_at_250_C": 20.5, "log10_rate_constant_per_second": {"r²SCAN+rVV10": [4.8, 7.8, 9.9], "rev-vdW-DF2": [5.6, 8.5, 10.4], "optB88-vdW": [1.5, 5.2, 7.6], "HSE06-D3(BJ)": [3.4, 6.7, 8.9], "ωB97M-V": [4.3, 7.4, 9.5], "spread": [4.1, 3.3, 2.8]}}}, "fastest_reaction_by_r²SCAN+rVV10_at_250_C": {"equation": "O–H* + Si(nPr)(OMe)₃ → O–Si(nPr)(OMe)₂* + MeOH", "sort": "exchange of its OMe with the face's O–H", "lengths_at_its_top_Å": {"O–H, parting": 1.36, "Si–O, parting": 1.78, "H–O, forming": 1.08, "Si–O, forming": 2.09}, "reaction_energy_with_the_by_product_in_the_gas_eV": {"r²SCAN+rVV10": -0.9, "rev-vdW-DF2": -0.85, "optB88-vdW": -1.02, "HSE06-D3(BJ)": -1.0, "ωB97M-V": -0.91, "spread": "0.17 eV (19%)"}, "desorption_barrier_of_the_by_product_eV": {"r²SCAN+rVV10": 0.4, "rev-vdW-DF2": 0.32, "optB88-vdW": 0.43, "HSE06-D3(BJ)": 0.33, "ωB97M-V": 0.39, "spread": "0.11 eV (27%)"}, "vibrations": "calculated", "log10_prefactor_per_second_at_250_C": 12.0}}}, "inhibitor_layers": {"W(110)": {"form": "a layer of SiC₅H₁₃O₂ and CH₂O from Si(nPr)(OMe)₃, held by Si–W and O–W bonds (Si(nPr)(OMe)₃ → SiC₅H₁₃O₂* + CH₂O* + ½ H₂)", "doubts": ["Some of these results are doubtful; see the notes after them."], "molecules_in_the_cell": 3, "molecules_per_nm2": 2.0, "height_Å": 6.3, "bonds_to_the_face_of_its_largest_fragment": {"Si–W": {"for_each_molecule": 1.0, "mean_Å": 2.51}, "O–W": {"for_each_molecule": 2.0, "mean_Å": 2.21}}, "share_of_the_face_hidden_from_above": 0.98, "widest_opening_from_above_Å": 0.8, "widest_opening_with_one_missing_Å": 5.0, "energy_of_adding_the_first_eV": {"r²SCAN+rVV10": -2.94, "rev-vdW-DF2": -2.58, "optB88-vdW": -2.53, "spread": "0.41 eV (14%)"}, "loss_by_heat": {"equation": "C₅H₁₃O₂Si* → C₃H₇* + C₂H₆O₂Si*", "doubts": ["Some of these results are doubtful; see the notes after them."], "reaction_energy_eV": {"r²SCAN+rVV10": 1.3, "rev-vdW-DF2": 1.28, "optB88-vdW": 1.33, "spread": "0.05 eV (4%)"}, "vibrations": "estimated", "notes_on_the_results": {"doubts": ["By r²SCAN+rVV10 at 250 °C its product mostly falls back, so its rate of crossing is an upper limit on its decomposing by this path.", "A stretch of its way has no located saddle, and a higher one may lie there.", "Its top has no imaginary vibration among the atoms that were moved, so it's very flat, or needs more of the face to move.", "In C₅H₁₃O₂Si* → C₃H₇* + C₂H₆O₂Si* nothing was followed to the gas. Its products lie where the path ended, which may be far above their lowest places. So the molecule may decompose nearly as fast as it crosses that top.", "Its molecules also rest on the face by a fully bonded N, O or S. Scissions at that atom weren't searched, so the layer may go far sooner than this."]}}, "notes_on_the_results": {"doubts": ["The program warned of the cell with 4 molecules (density in vacuum)."]}}, "SiO₂": {"form": "a layer of SiC₅H₁₃O₂ from Si(nPr)(OMe)₃, held by Si–O bonds, in place of some of the face's H (Si(nPr)(OMe)₃ + H* → SiC₅H₁₃O₂* + CH₄O)", "molecules_in_the_cell": 4, "molecules_per_nm2": 2.8, "height_Å": 4.7, "bonds_to_the_face": {"Si–O": {"for_each_molecule": 1.0, "mean_Å": 1.64}}, "hydrogen_bonds": {"the face's O–H to its O": {"for_each_molecule": 0.2, "mean_Å": 1.66}}, "share_of_the_face_hidden_from_above": 0.97, "widest_opening_from_above_Å": 0.7, "widest_opening_with_one_missing_Å": 4.2, "face's_protons_left_in_the_cell": {"O–H": 2}, "energy_of_adding_the_first_eV": {"r²SCAN+rVV10": -0.97, "rev-vdW-DF2": -0.94, "optB88-vdW": -1.12, "HSE06-D3(BJ)": -1.1, "ωB97M-V": -1.0, "spread": "0.18 eV (19%)"}, "loss_by_heat": {"equation": "C₅H₁₃O₂Si* + H* → C₃H₈ + C₂H₆O₂Si*", "doubts": ["The step C₅H₁₃O₂Si* + H* → C₃H₈ + C₂H₆O₂Si* uses up a cell's 2 remaining acidic H, so by itself it can take at most 2 of its 4 molecules, and only thins the layer.", "Some of these results are doubtful; see the notes after them."], "reaction_energy_with_the_by_product_in_the_gas_eV": {"r²SCAN+rVV10": -0.63, "rev-vdW-DF2": -0.66, "optB88-vdW": -0.49, "HSE06-D3(BJ)": -0.66, "ωB97M-V": -0.55, "spread": "0.17 eV (27%)"}, "vibrations": "calculated", "notes_on_the_results": {"doubts": ["A stretch of its way has no located saddle, and a higher one may lie there.", "The step C₅H₁₃O₃Si* + H* → C₅H₁₄O₃Si uses up a cell's 2 remaining acidic H, so by itself it can take at most 2 of its 4 molecules, and only thins the layer.", "The layer is crowded, in that its weakest molecule gains 0.3 eV less than a lone one in r²SCAN+rVV10. Any one molecule's loss can relieve that, so a fast loss may only thin the layer."]}}, "loss_by_H₂O": {"equation": "C₅H₁₃O₂Si* + H₂O → C₅H₁₄O₃Si + H*", "doubts": ["Some of these results are doubtful; see the notes after them."], "reaction_energy_with_the_by_product_in_the_gas_eV": {"r²SCAN+rVV10": 1.01, "rev-vdW-DF2": 0.88, "optB88-vdW": 1.29, "HSE06-D3(BJ)": 1.08, "ωB97M-V": 1.17, "spread": "0.41 eV (41%)"}, "vibrations": "calculated", "log10_rate_per_molecule_per_second": {"r²SCAN+rVV10": [-9.8, -7.7, -6.3], "rev-vdW-DF2": [-10.0, -7.9, -6.5], "optB88-vdW": [-10.1, -8.0, -6.5], "HSE06-D3(BJ)": [-11.5, -9.1, -7.5], "ωB97M-V": [-11.2, -8.8, -7.3], "spread": [1.7, 1.4, 1.2]}, "notes_on_the_results": {"doubts": ["The layer is crowded, in that its weakest molecule gains 0.3 eV less than a lone one in r²SCAN+rVV10. Any one molecule's loss can relieve that, so a fast loss may only thin the layer."]}}, "notes_on_the_results": {"doubts": ["By r²SCAN+rVV10 this form wouldn't be taken up in 100 s at 100 Pa and then stay for a second, between 100 and 300 °C, so the layer may not form."]}}}, "precursor_on_a_full_layer": {"W(110)": {"note": "These take the layer as given, though r²SCAN+rVV10 doesn't show it to stay at 350 °C.", "cell": "1.48 nm², with 159 atoms in the slab and its layer, 2×2 k-points and a cutoff of 540 eV", "not_searched": ["The clean face's reaction HfCp(NMe₂)₃ → Hf(NMe₂)₃* + C₅H₅* wasn't searched here."], "whole_molecule": {"held_by": "no bond or hydrogen bond, going by distances", "shortest_distances_Å": {"its H to an inhibitor's H": 2.04}, "height_of_its_Hf_above_the_undisturbed_layer's_highest_heavy_atom_Å": 1.3, "bader_charge_of_the_bound_molecule_e": 0.02, "binding_energy_eV": {"r²SCAN+rVV10": -0.92, "rev-vdW-DF2": -0.82, "optB88-vdW": -1.16, "spread": "0.34 eV (37%)"}, "vibrations": "estimated", "desorption": {"log10_prefactor_per_second_at_250_C": 19.1, "log10_rate_constant_per_second": {"r²SCAN+rVV10": [9.5, 11.4, 12.6], "rev-vdW-DF2": [10.7, 12.3, "at once"], "optB88-vdW": [6.6, 9.0, 10.6], "spread": [4.1, 3.3, null]}}}, "fastest_reaction_by_r²SCAN+rVV10_at_250_C": {"equation": "HfCp(NMe₂)₃ → C₁₁H₂₂HfN₃* + H*, by C–H scission", "doubts": ["Some of these results are doubtful; see the notes after them."], "sort": "scission of one of its C–H bonds", "lengths_at_its_top_Å": {"C–H, parting": 1.7}, "reaction_energy_eV": {"r²SCAN+rVV10": -0.08, "rev-vdW-DF2": 0.16, "optB88-vdW": -0.17, "spread": "0.33 eV"}, "vibrations": "estimated", "log10_prefactor_per_second_at_250_C": 10.9, "notes_on_the_results": {"doubts": ["By r²SCAN+rVV10 at 250 °C its H could return within a second, so its rate holds only if that H is carried off.", "Its product has a HfC₁₁H₂₂N₃ with no bond to the face or the layer. Whether that would stay wasn't calculated.", "The search moved inhibitors by up to 2.4 Å across the face, and the energies include that. No barrier to those moves was calculated, so the layer may block more than this shows."]}}}}, "precursor_on_a_layer_with_one_molecule_missing": {"W(110)": {"note": "These take the layer as given, though r²SCAN+rVV10 doesn't show it to stay at 350 °C.", "cell": "1.48 nm², with 134 atoms in the slab and its layer, 2×2 k-points and a cutoff of 540 eV", "not_searched": ["No further reaction was searched, since in the learned potential the precursor reacts freely with the face itself."], "whole_molecule": {"held_by": "bonding of its C to the face's W", "shortest_distances_Å": {"its C to the face's W": 2.16}, "height_of_its_Hf_above_the_undisturbed_layer's_highest_heavy_atom_Å": -0.9, "bader_charge_of_the_bound_molecule_e": -1.17, "binding_energy_eV": {"r²SCAN+rVV10": -2.08, "rev-vdW-DF2": -1.69, "optB88-vdW": -1.79, "spread": "0.39 eV (19%)"}, "vibrations": "estimated", "desorption": {"log10_prefactor_per_second_at_250_C": 21.7, "log10_rate_constant_per_second": {"r²SCAN+rVV10": [-3.6, 1.2, 4.5], "rev-vdW-DF2": [0.9, 4.9, 7.6], "optB88-vdW": [-0.2, 4.0, 6.8], "spread": [4.5, 3.7, 3.1]}}}, "fastest_reaction_by_r²SCAN+rVV10_at_250_C": {"equation": "HfCp(NMe₂)₃ → C₁₁H₂₂HfN₃* + H*, by C–H scission", "doubts": ["Some of these results are doubtful; see the notes after them."], "sort": "scission of one of its C–H bonds", "lengths_at_its_top_Å": {"C–H, parting": 1.61}, "reaction_energy_eV": {"r²SCAN+rVV10": -2.38, "rev-vdW-DF2": -1.95, "optB88-vdW": -2.02, "spread": "0.43 eV (18%)"}, "vibrations": "estimated", "log10_prefactor_per_second_at_250_C": 14.5, "notes_on_the_results": {"doubts": ["The search met a form of the layer that lies 0.20 eV below the one that it was given, and its energies count from that.", "The search took the layer to a still lower form. Relaxed alone in r²SCAN+rVV10, it lies 0.07 eV lower for the reaction's top and 0.07 eV lower for the products on the surface, and those energies count from it. No barrier to the layer's change was calculated."]}}, "notes_on_the_results": {"doubts": ["The search met a form of the layer that lies 0.20 eV below the one that it was given, and its energies count from that.", "The search took the layer to a still lower form. Relaxed alone in r²SCAN+rVV10, it lies 0.07 eV lower for the bound precursor, and that energy counts from it. No barrier to the layer's change was calculated."]}}, "SiO₂": {"note": "These take the layer as given, though r²SCAN+rVV10 doesn't show it to stay at 150 or 250 or 350 °C.", "not_searched": ["The clean face's reaction O–H* + HfCp(NMe₂)₃ → O–Hf(NMe₂)₃* + CpH wasn't searched here."], "whole_molecule": {"held_by": "no bond or hydrogen bond, going by distances", "shortest_distances_Å": {"its H to an inhibitor's Si": 2.95}, "height_of_its_Hf_above_the_undisturbed_layer's_highest_heavy_atom_Å": 0.6, "bader_charge_of_the_bound_molecule_e": 0.02, "binding_energy_eV": {"r²SCAN+rVV10": -0.93, "rev-vdW-DF2": -0.85, "optB88-vdW": -1.28, "HSE06-D3(BJ)": -0.96, "ωB97M-V": -1.05, "spread": "0.43 eV (46%)"}, "vibrations": "estimated", "desorption": {"log10_prefactor_per_second_at_250_C": 19.1, "log10_rate_constant_per_second": {"r²SCAN+rVV10": [9.4, 11.3, 12.5], "rev-vdW-DF2": [10.3, 12.0, "at once"], "optB88-vdW": [5.2, 7.9, 9.6], "HSE06-D3(BJ)": [9.0, 11.0, 12.3], "ωB97M-V": [7.9, 10.1, 11.5], "spread": [5.1, 4.1, null]}}}, "other_reactions": [{"equation": "O–[C₅H₁₃O₂Si]* + HfCp(NMe₂)₃ → O–Hf(C₅H₅)(NMe₂)₂* + [C₅H₁₃O₂Si]NMe₂, where the inhibitor's group is in square brackets", "doubts": ["Some of these results are doubtful; see the notes after them."], "r²SCAN+rVV10": {"reaction_energy_with_the_by_product_in_the_gas_eV": 0.07}, "notes_on_the_results": {"doubts": ["Its saddle wasn't followed down to the reactants and the products."]}}]}}, "comparison": {"about": "These are calculated steps on ideal slabs, and no forecast of whether or where a film grows, even where the methods agree. A rule that we built on such steps called 22 of 50 published cases of selective deposition rightly (44%), where always saying “no selectivity” gets 25. What follows comes from the same states as the rates above. The precursor's uptake is how often an empty site gains it for at least a second. Where the bound molecule stays that long, every collision is assumed to count, less any that a calculated saddle before that state turns back. Otherwise it's the collisions times the chance of its likeliest reaction that leaves its central atom there. It has a range where a product can fall back or carry that atom off, or where the whole molecule, if it ignored its neighbours, would fill most sites but leaves within a second, as the further step that uses that state up takes a second or no time. Where r²SCAN+rVV10 has a by-product leave within that second, its calculated exit is the further step, and gives no range. By our own criterion the inhibitor stays where a lone molecule takes the layer's form within 100 s at 100 Pa, and then can't return to the gas within a second. A form that loses an H to a metal, or an acidic one to a bare metallic nitride's N or a metal's adsorbed O (whose hop to the metal is assumed), stays instead unless it's over 0.2 eV uphill in free energy, with that H adsorbed or gone as H₂ at 0.1 Pa, and always where we lack the H's energy. The layer is then taken to be complete, unless heat removes one of its molecules, or takes one over the top of a scission on a metal (other than a β hydrogen's), within a second, which may only thin it, and the precursor then has no rate. Nor has it where a form that wouldn't last crosses such a top, or loses one of two fragments other than H, sooner than it returns to the gas. Otherwise, where no form stays the surface is taken to be clean, though a few molecules may still break there, and where only another form does, whose layer wasn't calculated, the precursor has no rate. A layer is full by our own cut-off on what a further molecule gains, and a missing molecule's site is as it was before the inhibitor came. Further bonds, cross-links and reactions of a molecule's leftover ligands are left out, and only a few sorts of loss were searched. A form that has given off a by-product is assumed not to return, though on a hydroxylated oxide it might, by taking a neighbouring OH's proton.", "the_inhibitor's_fate": {"W(110)": {"note": "These leave out a possible way of decomposing, which wasn't searched.", "r²SCAN+rVV10": ["stays unless it decomposes", "stays unless it decomposes", "may decompose"], "rev-vdW-DF2": ["stays unless it decomposes", "stays unless it decomposes", "may decompose"], "optB88-vdW": ["stays unless it decomposes", "stays unless it decomposes", "may decompose"]}, "SiO₂": {"r²SCAN+rVV10": ["reacts too slowly to stay", "reacts too slowly to stay", "reacts too slowly to stay"], "rev-vdW-DF2": ["reacts too slowly to stay", "reacts too slowly to stay", "reacts too slowly to stay"], "optB88-vdW": ["reacts too slowly to stay", "stays", "stays"], "HSE06-D3(BJ)": ["reacts too slowly to stay", "reacts too slowly to stay", "reacts too slowly to stay"], "ωB97M-V": ["reacts too slowly to stay", "reacts too slowly to stay", "reacts too slowly to stay"]}}, "log10_of_the_precursor's_uptake_on_W(110)_over_that_on_SiO₂": {"without the inhibitor": {"r²SCAN+rVV10": [0.0, 0.0, 0.0], "rev-vdW-DF2": [0.0, 0.0, 0.0], "optB88-vdW": [0.0, 0.0, 0.0], "spread": [0.0, 0.0, 0.0]}}, "at_250_C": {"the inhibitor": "By r²SCAN+rVV10, on W(110) the inhibitor stays unless it decomposes, and on SiO₂ it reacts too slowly to stay. On W(110) heat breaks up a better-held molecule of the layer in very roughly 10^2 s (C₅H₁₃O₂Si* → C₃H₇* + C₂H₆O₂Si*, +1.3 eV), though its fragments lie so high, where its path ended, that they would nearly always rejoin. What that leaves can differ from the calculated gap. On W(110) the layer may decompose far sooner than calculated, by a scission that wasn't searched. On W(110) each of its molecules keeps a reactive group on its Si, whose further reactions are left out. On W(110) no rate is given for the layer's loss by H₂O. On SiO₂ the inhibitor would react in about 10^3.2 s, so a longer dose or a slightly lower barrier would leave some of it. By optB88-vdW, on SiO₂ it stays.", "without the inhibitor": "By r²SCAN+rVV10, on W(110) the precursor binds by 4.5 eV and stays, and is assumed to be taken up at every collision, which is an upper limit, as any barrier on its way in is left out. On W(110) its bound state already has a bond far longer than in the gas, and so is partly reacted. On SiO₂ the precursor is taken up by reacting (O–H* + HfCp(NMe₂)₃ → O–Hf(C₅H₅)(NMe₂)₂* + HNMe₂), at about 10^4 s⁻¹. Its calculated uptake is within tenfold on the two by all 3 methods. It's over 1 s⁻¹ on both by all 3 methods."}}}